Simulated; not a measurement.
{"step": "N2* → 2 N*", "face": "NiSi(111)", "about": "Part of a network of reactions for the thermal atomic layer deposition of NiSi on itself. The slab was cut from the crystal at rev-vdW-DF2's lattice (a = 5.156, b = 3.364, c = 5.600 Å), and is 8.2 Å thick, with its lowest 57% of atoms held and Ni and Si outermost. In rev-vdW-DF2 it had the lowest surface energy, by only 1 to 3%, of 39 endings of 9 low-index faces that aren't polar, each in its smallest cell, at chemical potentials midway between those of the film's equilibria with its two neighbouring solids. In rev-vdW-DF2's tests of this slab with Cl, CO and an adatom, a finer k-mesh than the energies' moved an energy of adsorption by up to 0.01 eV (0.8%), a wider cell (where the site was the same) by 0.009 eV (0.7%), and more held layers by 0.03 eV (2.3%), where the percentages are of those energies' mean size.", "method": "Plane-wave PAW DFT in our DFT code. rev-vdW-DF2 made the structures and vibrations, from starts that learned potentials proposed, and r²SCAN+rVV10, optB88-vdW and RPBE are single points on those structures. optB88-vdW is close kin to rev-vdW-DF2, so their agreement shows little, and RPBE has no dispersion, so it binds large fragments too weakly. A star marks what is adsorbed. Each fragment is alone in its cell on a clean face, where a film that grows is crowded and rough. Energies are electronic, with no zero-point energy unless they say so. The slab is Ni42Si48, with its lowest 51 atoms held, in a cell of 1.16 nm² by 22.5 Å, with a dipole correction. Its k-mesh is 2×2 shifted for structures and 3×3 shifted for energies, which are extrapolated from a Gaussian smearing of 0.2 eV. Each energy had a search for lower electronic states. rev-vdW-DF2's also tested for a magnet, and the other methods have spin only where it found one. Wavenumbers are with the slab held still, so by the reduced mass the stretch of a bond to one of its atoms is too low, by up to about half where that atom is much the lighter. Reactants and products are each at their lowest found, and apart, from runs that aren't among those timed here. Free molecules and solids were relaxed in rev-vdW-DF2 too, in cells and meshes of their own, and each method has one cutoff for them and the slab. Atoms count as bonded within 1.22 times the sum of their covalent radii plus 0.1 Å, and hollows of different stacking aren't told apart.", "search": "The learned potential PET-MAD began 18 scans and 40 guesses with the bonds half made, and refined the lowest, which it also tried at 24 other places. Another learned potential climbed from 32 copies of the lowest tops. DFT tried 3 of the lowest paths, and a lower one may exist. Moves between sites and conformers are taken to be faster than the step. One calculator jumped between all these structures, which is the likely cause of any warning on its trajectory's energy.", "known_errors": ["Against 15 barriers of small molecules on Ru, Rh, Ir and NiAl, derived from measurements (three are those of functionals that match molecular beams, one of them RPBE), the mean absolute error was 0.41 eV (46% of the mean size) in rev-vdW-DF2, 0.50 (55%) in r²SCAN+rVV10, 0.35 (39%) in optB88-vdW and 0.16 (18%) in RPBE. On average rev-vdW-DF2 put the 7 from the gas 0.56 eV (77%) too low, the 5 splittings on the surface 0.29 eV (31%) too low and the 3 recombinations 0.28 eV (22%) too high. In rev-vdW-DF2, 29 differences between them of over 0.2 eV (0.87 on average) were 58% off, and 86% had the right sign. So rev-vdW-DF2 missed our pass mark (0.2 eV and 25%, with differences under 50% off and 85% right in sign). RPBE met it. Trends between faces are barely tested. No measured case had a halogen, a precursor or a large ligand, or was on Mo or a silicide.", "A random 162 steps were searched again on PET-MAD alone, about three times as hard and from another seed. In rev-vdW-DF2 its top was over 0.1 eV lower (about 14% of a typical barrier) in 24, and that much higher in 11. Only 10 of the lower ones were converged saddles that lead to the products, and those were at most 0.5 eV lower.", "As a test of the program alone, VASP made r²SCAN+rVV10 single points on the same structures for 1099 steps of smaller fragments without spin. Its barriers differed from our DFT code's by a mean 0.004 eV (0.6% of their mean size), and by at most 0.03."], "outcome": "The top is a saddle that was converged on DFT's forces, with a negative curvature along its mode. DFT relaxations from its two sides gave the structures before and after it. Those could stop at 0.05 eV/Å, so either may be a shelf and no true minimum.", "top_above_the_reactants_eV": {"rev-vdW-DF2": 1.08, "r²SCAN+rVV10": 1.1, "optB88-vdW": 1.0, "RPBE": 1.03, "range": "0.10 eV, 10% of their mean size (0.10 eV without RPBE)"}, "top_above_the_free_molecule_eV": {"rev-vdW-DF2": 0.79, "r²SCAN+rVV10": 0.69, "optB88-vdW": 0.76, "RPBE": 1.62, "range": "0.93 eV, 96% of their mean size (0.10 eV without RPBE)", "signs": "agree"}, "reaction_energy_eV": {"rev-vdW-DF2": -1.13, "r²SCAN+rVV10": -1.26, "optB88-vdW": -1.23, "RPBE": -1.17, "range": "0.13 eV, 11% of their mean size (0.13 eV without RPBE)", "signs": "agree"}, "rates": {"about": "By transition-state theory, at kT/h over the highest in free energy of the top and the two sides, with no tunnelling, diffusion or count of equivalent paths. Where two fragments meet, a constant is per site, and is to be multiplied by both coverages. The adsorbate's atoms vibrate harmonically on a rigid slab, with imaginary modes and those under 50 cm⁻¹ raised to that, which understates the entropy of what is loosely bound.", "°C": [200, 300, 400], "forward": {"rev-vdW-DF2_zero_point_change_to_the_top_eV": -0.06, "rev-vdW-DF2_prefactor_over_the_top_at_300_°C_per_s": "1.2e+13", "log10_rate_constant_per_s": {"rev-vdW-DF2": [2.1, 4.1, 5.5], "r²SCAN+rVV10": [1.8, 3.9, 5.3], "optB88-vdW": [2.9, 4.8, 6.0], "RPBE": [2.7, 4.5, 5.9], "range": [1.1, 0.9, 0.7], "range_without_RPBE": [1.1, 0.9, 0.7]}}, "backward": {"rev-vdW-DF2_zero_point_change_to_the_top_eV": -0.04, "rev-vdW-DF2_prefactor_over_the_top_at_300_°C_per_s": "1.3e+13", "log10_rate_constant_per_s": {"rev-vdW-DF2": [-10.1, -6.0, -3.1], "r²SCAN+rVV10": [-11.8, -7.4, -4.3], "optB88-vdW": [-10.4, -6.2, -3.3], "RPBE": [-9.9, -5.9, -3.0], "range": [1.9, 1.5, 1.3], "range_without_RPBE": [1.7, 1.4, 1.2]}}, "from_the_gas": {"about": "Of an ideal gas that is trapped at every collision, and then either leaves or takes this step, on 15 sites a nm².", "collisions_per_site_and_s_at_10_Pa": [15000.0, 14000.0, 13000.0], "log10_chance_per_collision": {"rev-vdW-DF2": [-12.2, -10.7, -9.6], "r²SCAN+rVV10": [-11.1, -9.7, -8.8], "optB88-vdW": [-11.8, -10.4, -9.3], "RPBE": [-21.0, -18.0, -15.8], "range": [9.9, 8.3, 7.0], "range_without_RPBE": [1.1, 1.0, 0.8]}}}, "in_rev-vdW-DF2": {"apart": {"N2*": "N to 1 Ni and 1 Si; N to 2 Si", "N*": "N to 3 Si"}, "along_the_path": {"before": {"eV_against_the_top_on_the_structures_mesh": -1.06, "parting_N1–N2_Å": 1.38, "bonded": "N to 1 Ni and 1 Si; N to 2 Si"}, "top": {"eV_against_the_top_on_the_structures_mesh": 0.0, "parting_N1–N2_Å": 2.04, "bonded": "N to 1 Ni and 2 Si; N to 2 Si"}, "after": {"eV_against_the_top_on_the_structures_mesh": -1.1, "parting_N1–N2_Å": 3.12, "bonded": "N to 1 Ni and 2 Si; N to 2 Si"}}, "at_the_top": {"bonds_to_the_slab_Å": {"N1–Si(s)": [1.75, 2.24], "N1–Ni(s)": [1.93], "N2–Si(s)": [1.74, 1.74]}, "bader_charge_e": -2.93, "bader_charges_e": {"N1": -1.25, "N2": -1.68}, "work_function_eV": {"clean": 4.92, "with_it": 5.16}, "d_band_centre_of_the_bonded_atoms_when_clean_eV": -1.9, "largest_move_of_a_slab_atom_Å": 0.49, "wavenumbers_cm-1": "472i 245 367 514 623 694", "structure_Å": "N1 0.00 0.00 0.58; N2 1.89 0.76 0.72; Si(s) 0.29 -1.40 -0.42; Ni(s) -0.75 1.42 -0.48; Si(s) -2.14 -0.33 0.01; Si(s) 1.45 2.12 -0.27; Si(s) 3.12 -0.07 -0.21"}}, "notes": ["In RPBE the reactant lies above the free molecule at this structure, so that method's rates here mean little.", "No barrier was sought between the gas and its adsorbed state."], "run_times": ["a search for a fragment's poses with the learned potential PET-MAD (92 atoms): 271 s on 16 vCPUs (AMD EPYC).", "a search for a step's saddles with the learned potential PET-MAD (92 atoms): 1,206 s on 16 vCPUs (AMD EPYC).", "rev-vdW-DF2 search for a saddle and its ends in our DFT code, with the learned potential PET-MAD choosing the steps (92 atoms): 920 s on 16 vCPUs (AMD EPYC).", "rev-vdW-DF2 relaxation of a slab in our DFT code (90 atoms): 40 s on 16 vCPUs (AMD EPYC).", "rev-vdW-DF2 single point on a slab in our DFT code, with a search for lower electronic states, 3 runs (90 to 92 atoms): 17 to 423 s each on 16 vCPUs (AMD EPYC).", "r²SCAN+rVV10 single point on a slab in our DFT code, with a search for lower electronic states, 2 runs (90 to 92 atoms): 106 to 145 s each on 16 vCPUs (AMD EPYC).", "optB88-vdW single point on a slab in our DFT code, with a search for lower electronic states, 2 runs (90 to 92 atoms): 37 to 68 s each on 16 vCPUs (AMD EPYC).", "RPBE single point on a slab in our DFT code, with a search for lower electronic states, 2 runs (90 to 92 atoms): 27 to 53 s each on 16 vCPUs (AMD EPYC).", "searches for saddles and their ends with a learned potential, and not DFT (92 atoms): 18 s on one shared H100.", "rev-vdW-DF2 force constants of an adsorbate by finite differences in our DFT code (92 atoms): 252 s on 16 vCPUs (AMD EPYC)."]}